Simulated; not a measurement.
{"series": "Wet etching of Ti(OH)₃–OTi(OH)₃, with 2 further water molecules", "what_changes": "the etchant", "about": "These values are gathered from the members' own records, and the series may have further members that aren't given here. A pair of members is compared in the methods that have both. The methods disagree on it if two put it in opposite orders, each by more than any stated margin, and it's otherwise too close to tell if one is within that margin. Signs are counted likewise. A percentage is null where the mean size is within the margin. Agreement between methods doesn't show that they're right.", "quantities": [{"quantity": "the free-energy barrier at 25 °C, in kJ/mol, as the largest rise from the separate reactants, their complex or an intermediate", "methods_and_checks": ["Each cluster is a free molecule, whose name gives the bond that breaks after a dash, or as atoms 1 and 2 of its SMILES, and one step's rate isn't a film's etch rate. The functionals' values are def2-TZVPD single points by PySCF 2.15.1, in SMD water unless another continuum is named, on B3LYP-D4's structures, which a learned potential proposed, and with B3LYP-D4's vibrations. Any CCSD(T) is Psi4 1.11's DLPNO, with MP2's correction to the basis limit and ωB97M-V's solvation. The separate reactants are the cluster alone, and the etchant with its waters, each at 1 mol/L but for water, which is pure. Every method's barrier is along the path whose top is the lowest found by ωB97M-V, though it may start from a minimum beside that path, and every method's highest free energy is on that same path, which needn't be the lowest by the other methods. These calculations missed their check against measurements. ωB97M-V's barriers are 13 kJ/mol (17%) off on average for molecules in water, and order 49 of 53 clearly different pairs rightly, but its differences are about as far off as the measured ones are large. Against films' etch rates it's 27 kJ/mol (30%) off for Si, Ge and their compounds, and 44 (54%) too low for metals' oxides. It orders only 24 of 35 clear pairs of films rightly, and wrongly makes nitride faster than silica in dilute HF, and Ge slower than Si in H₂O₂.", "A metal starts with at most four neighbours here, fewer than it has in many solids, and so may react far more easily than its film. Its levels include its uptake of water, which is taken to be fast, so they aren't like for like with a nonmetal's. It can take up only the case's own few waters, which it shares with any second metal, so it may still have too few.", {"for": ["OH⁻", "H₃O⁺ (hydrolysis)"], "about": "Water's own path also runs in such a bath, so a barrier above water's doesn't mean that this etchant slows the step."}], "members": [{"member": "water", "note": "Hydrolysis.", "ωB97M-V": 40.9, "PBE0-D3(BJ)": 52.0, "r²SCAN-D4": 35.3, "LC-ωPBE-D3(BJ)": 49.4, "ωB97M-V in C-PCM": 39.0}, {"member": "OH⁻", "note": "Hydrolysis.", "ωB97M-V": 37.1, "PBE0-D3(BJ)": 44.0, "r²SCAN-D4": 44.1, "LC-ωPBE-D3(BJ)": 36.1, "ωB97M-V in C-PCM": 39.9}, {"member": "H₃O⁺ (hydrolysis)", "note": "Hydrolysis.", "ωB97M-V": 31.9, "PBE0-D3(BJ)": 38.0, "r²SCAN-D4": 35.4, "LC-ωPBE-D3(BJ)": 34.2, "ωB97M-V in C-PCM": 34.9}, {"member": "HF", "note": "Binding first.", "ωB97M-V": 52.9, "PBE0-D3(BJ)": 57.7, "r²SCAN-D4": 57.1, "LC-ωPBE-D3(BJ)": 46.1, "ωB97M-V in C-PCM": 61.8}, {"member": "F⁻", "note": "Binding first.", "ωB97M-V": 41.4, "PBE0-D3(BJ)": 37.8, "r²SCAN-D4": 37.1, "LC-ωPBE-D3(BJ)": 40.9, "ωB97M-V in C-PCM": 36.3}, {"member": "H₃PO₄", "note": "Binding first. Its record lists a doubt.", "ωB97M-V": 55.6, "PBE0-D3(BJ)": 55.9, "r²SCAN-D4": 56.2, "LC-ωPBE-D3(BJ)": 50.4, "ωB97M-V in C-PCM": 51.0}], "agreement": {"margin": 4.0, "all methods": {"on_each_member's_sign": {"agree": 6, "disagree": 0}, "on_each_pair's_order": {"agree": 6, "disagree": 3, "too_close_to_tell": 6}}, "PBE0-D3(BJ) against ωB97M-V": {"on_each_member's_sign": {"agree": 6, "disagree": 0}, "on_each_pair's_order": {"agree": 9, "disagree": 1, "too_close_to_tell": 5}, "mean_difference": 4.27, "mean_absolute_difference_as_percent_of_the_mean_size": 12.6, "mean_absolute_difference_in_changes_between_members_as_percent_of_their_mean_size": 56.9}, "r²SCAN-D4 against ωB97M-V": {"on_each_member's_sign": {"agree": 6, "disagree": 0}, "on_each_pair's_order": {"agree": 9, "disagree": 1, "too_close_to_tell": 5}, "mean_difference": 0.9, "mean_absolute_difference_as_percent_of_the_mean_size": 9.7, "mean_absolute_difference_in_changes_between_members_as_percent_of_their_mean_size": 54.9}, "LC-ωPBE-D3(BJ) against ωB97M-V": {"on_each_member's_sign": {"agree": 6, "disagree": 0}, "on_each_pair's_order": {"agree": 9, "disagree": 0, "too_close_to_tell": 6}, "mean_difference": -0.45, "mean_absolute_difference_as_percent_of_the_mean_size": 9.4, "mean_absolute_difference_in_changes_between_members_as_percent_of_their_mean_size": 59.8}, "ωB97M-V in C-PCM against ωB97M-V": {"on_each_member's_sign": {"agree": 6, "disagree": 0}, "on_each_pair's_order": {"agree": 10, "disagree": 0, "too_close_to_tell": 5}, "mean_difference": 0.517, "mean_absolute_difference_as_percent_of_the_mean_size": 10.1, "mean_absolute_difference_in_changes_between_members_as_percent_of_their_mean_size": 58.6}}}, {"quantity": "the path's highest free energy above the separate reactants at 25 °C, in kJ/mol", "methods_and_checks": ["Each cluster is a free molecule, whose name gives the bond that breaks after a dash, or as atoms 1 and 2 of its SMILES, and one step's rate isn't a film's etch rate. The functionals' values are def2-TZVPD single points by PySCF 2.15.1, in SMD water unless another continuum is named, on B3LYP-D4's structures, which a learned potential proposed, and with B3LYP-D4's vibrations. Any CCSD(T) is Psi4 1.11's DLPNO, with MP2's correction to the basis limit and ωB97M-V's solvation. The separate reactants are the cluster alone, and the etchant with its waters, each at 1 mol/L but for water, which is pure. Every method's barrier is along the path whose top is the lowest found by ωB97M-V, though it may start from a minimum beside that path, and every method's highest free energy is on that same path, which needn't be the lowest by the other methods. These calculations missed their check against measurements. ωB97M-V's barriers are 13 kJ/mol (17%) off on average for molecules in water, and order 49 of 53 clearly different pairs rightly, but its differences are about as far off as the measured ones are large. Against films' etch rates it's 27 kJ/mol (30%) off for Si, Ge and their compounds, and 44 (54%) too low for metals' oxides. It orders only 24 of 35 clear pairs of films rightly, and wrongly makes nitride faster than silica in dilute HF, and Ge slower than Si in H₂O₂.", "A metal starts with at most four neighbours here, fewer than it has in many solids, and so may react far more easily than its film. Its levels include its uptake of water, which is taken to be fast, so they aren't like for like with a nonmetal's. It can take up only the case's own few waters, which it shares with any second metal, so it may still have too few.", {"for": ["OH⁻", "H₃O⁺ (hydrolysis)"], "about": "Water's own path also runs in such a bath, so a barrier above water's doesn't mean that this etchant slows the step."}], "members": [{"member": "water", "ωB97M-V": 40.9, "PBE0-D3(BJ)": 52.0, "r²SCAN-D4": 33.8, "LC-ωPBE-D3(BJ)": 49.4, "ωB97M-V in C-PCM": 32.2}, {"member": "OH⁻", "ωB97M-V": -15.7, "PBE0-D3(BJ)": -11.3, "r²SCAN-D4": -14.9, "LC-ωPBE-D3(BJ)": -13.6, "ωB97M-V in C-PCM": -27.7}, {"member": "H₃O⁺ (hydrolysis)", "ωB97M-V": 5.2, "PBE0-D3(BJ)": 21.4, "r²SCAN-D4": 12.1, "LC-ωPBE-D3(BJ)": 12.9, "ωB97M-V in C-PCM": -1.5}, {"member": "HF", "ωB97M-V": 17.1, "PBE0-D3(BJ)": 33.6, "r²SCAN-D4": 19.7, "LC-ωPBE-D3(BJ)": 24.4, "ωB97M-V in C-PCM": 21.2}, {"member": "F⁻", "ωB97M-V": 10.6, "PBE0-D3(BJ)": 10.2, "r²SCAN-D4": 1.0, "LC-ωPBE-D3(BJ)": 13.8, "ωB97M-V in C-PCM": -4.0}, {"member": "H₃PO₄", "ωB97M-V": 13.6, "PBE0-D3(BJ)": 21.5, "r²SCAN-D4": 10.5, "LC-ωPBE-D3(BJ)": 13.7, "ωB97M-V in C-PCM": 9.5}], "agreement": {"margin": 4.0, "all methods": {"on_each_member's_sign": {"agree": 4, "disagree": 0, "too_close_to_tell": 2}, "on_each_pair's_order": {"agree": 11, "disagree": 1, "too_close_to_tell": 3}}, "PBE0-D3(BJ) against ωB97M-V": {"on_each_member's_sign": {"agree": 6, "disagree": 0}, "on_each_pair's_order": {"agree": 11, "disagree": 1, "too_close_to_tell": 3}, "mean_difference": 9.28, "mean_absolute_difference_as_percent_of_the_mean_size": 54.8, "mean_absolute_difference_in_changes_between_members_as_percent_of_their_mean_size": 38.3}, "r²SCAN-D4 against ωB97M-V": {"on_each_member's_sign": {"agree": 5, "disagree": 0, "too_close_to_tell": 1}, "on_each_pair's_order": {"agree": 11, "disagree": 1, "too_close_to_tell": 3}, "mean_difference": -1.58, "mean_absolute_difference_as_percent_of_the_mean_size": 29.2, "mean_absolute_difference_in_changes_between_members_as_percent_of_their_mean_size": 35.9}, "LC-ωPBE-D3(BJ) against ωB97M-V": {"on_each_member's_sign": {"agree": 6, "disagree": 0}, "on_each_pair's_order": {"agree": 11, "disagree": 0, "too_close_to_tell": 4}, "mean_difference": 4.82, "mean_absolute_difference_as_percent_of_the_mean_size": 28.0, "mean_absolute_difference_in_changes_between_members_as_percent_of_their_mean_size": 19.6}, "ωB97M-V in C-PCM against ωB97M-V": {"on_each_member's_sign": {"agree": 4, "disagree": 0, "too_close_to_tell": 2}, "on_each_pair's_order": {"agree": 12, "disagree": 0, "too_close_to_tell": 3}, "mean_difference": -7.0, "mean_absolute_difference_as_percent_of_the_mean_size": 48.7, "mean_absolute_difference_in_changes_between_members_as_percent_of_their_mean_size": 37.1}}}, {"quantity": "the free energy of the whole reaction with the neutral reagent, between separate molecules with no explicit water at 25 °C, in kJ/mol", "methods_and_checks": ["Each cluster is a free molecule, whose name gives the bond that breaks after a dash, or as atoms 1 and 2 of its SMILES, and one step's rate isn't a film's etch rate. The functionals' values are def2-TZVPD single points by PySCF 2.15.1, in SMD water unless another continuum is named, on B3LYP-D4's structures, which a learned potential proposed, and with B3LYP-D4's vibrations. Any CCSD(T) is Psi4 1.11's DLPNO, with MP2's correction to the basis limit and ωB97M-V's solvation. The separate reactants are the cluster alone, and the etchant with its waters, each at 1 mol/L but for water, which is pure.", "Against eight measured equilibria, ωB97M-V's net reactions are 28 kJ/mol (109%) too favourable for the four in which HF replaces a borate's OH, and 6 (47%) off on average for the rest.", {"for": ["HF"], "about": "Against the NBS tables (Wagman et al., J. Phys. Chem. Ref. Data 11, Suppl. 2, 1982), ωB97M-V in SMD hydrates a lone HF 14 kJ/mol (43%) too weakly, and a water 4 kJ/mol (16%) too strongly, which by itself makes the side with HF too high."}], "members": [{"member": "water", "ωB97M-V": 10.6, "PBE0-D3(BJ)": 14.3, "r²SCAN-D4": 14.1, "LC-ωPBE-D3(BJ)": 12.0, "CCSD(T)": 25.3, "ωB97M-V in C-PCM": 9.7}, {"member": "HF", "ωB97M-V": -37.7, "PBE0-D3(BJ)": -33.2, "r²SCAN-D4": -36.6, "LC-ωPBE-D3(BJ)": -39.4, "CCSD(T)": -19.1, "ωB97M-V in C-PCM": -35.1}, {"member": "H₃PO₄", "ωB97M-V": -0.7, "PBE0-D3(BJ)": 0.1, "r²SCAN-D4": 2.4, "LC-ωPBE-D3(BJ)": -2.8, "CCSD(T)": 10.0, "ωB97M-V in C-PCM": 4.9}], "agreement": {"margin": 4.0, "all methods": {"on_each_member's_sign": {"agree": 2, "disagree": 0, "too_close_to_tell": 1}, "on_each_pair's_order": {"agree": 3, "disagree": 0}}, "PBE0-D3(BJ) against ωB97M-V": {"on_each_member's_sign": {"agree": 2, "disagree": 0, "too_close_to_tell": 1}, "on_each_pair's_order": {"agree": 3, "disagree": 0}, "mean_difference": 3.0, "mean_absolute_difference_as_percent_of_the_mean_size": 18.4, "mean_absolute_difference_in_changes_between_members_as_percent_of_their_mean_size": 7.7}, "r²SCAN-D4 against ωB97M-V": {"on_each_member's_sign": {"agree": 2, "disagree": 0, "too_close_to_tell": 1}, "on_each_pair's_order": {"agree": 3, "disagree": 0}, "mean_difference": 2.57, "mean_absolute_difference_as_percent_of_the_mean_size": 15.7, "mean_absolute_difference_in_changes_between_members_as_percent_of_their_mean_size": 5.0}, "LC-ωPBE-D3(BJ) against ωB97M-V": {"on_each_member's_sign": {"agree": 2, "disagree": 0, "too_close_to_tell": 1}, "on_each_pair's_order": {"agree": 3, "disagree": 0}, "mean_difference": -0.8, "mean_absolute_difference_as_percent_of_the_mean_size": 10.6, "mean_absolute_difference_in_changes_between_members_as_percent_of_their_mean_size": 7.2}, "CCSD(T) against ωB97M-V": {"on_each_member's_sign": {"agree": 2, "disagree": 0, "too_close_to_tell": 1}, "on_each_pair's_order": {"agree": 3, "disagree": 0}, "mean_difference": 14.7, "mean_absolute_difference_as_percent_of_the_mean_size": 89.8, "mean_absolute_difference_in_changes_between_members_as_percent_of_their_mean_size": 16.4}, "ωB97M-V in C-PCM against ωB97M-V": {"on_each_member's_sign": {"agree": 2, "disagree": 0, "too_close_to_tell": 1}, "on_each_pair's_order": {"agree": 3, "disagree": 0}, "mean_difference": 2.43, "mean_absolute_difference_as_percent_of_the_mean_size": 18.6, "mean_absolute_difference_in_changes_between_members_as_percent_of_their_mean_size": 13.5}}}]}